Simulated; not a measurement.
{"formula": "LiGeBS4", "space_group": "I-4", "property": "band gap under pressure", "method": {"name": "r²SCAN, from cells of slightly less and more volume with the shape and atoms relaxed, at 0 K", "program": "dft", "known_error": "In our tests of r²SCAN on nine mostly stiff crystals without moments, the gap's dE/d ln V was on average 1.0 eV from the measured one and its dE/dP 7 meV per GPa, though a soft crystal's error per GPa can be many times that."}, "notes": ["The remaining notes are on the crystal's structure and ground state.", "The gap in r²SCAN is typically 20 to 30% too narrow, by our tests."], "caution": "Some of these results are doubtful; see the notes after them.", "structure": {"cell": {"a": 5.559, "c": 8.654}, "sites": [["Li", "2a", 0, 0, 0], ["Ge", "2b", 0, 0, 0.5], ["B", "2c", 0, 0.5, 0.25], ["S", "8g", 0.1997, 0.2718, 0.3588]], "relaxed_in": "r²SCAN", "starting_structure": "a calculated one from the Open Quantum Materials Database"}, "values": {"gap_slope_with_pressure_meV_per_GPa": 8.2, "gap_slope_with_log_volume_eV": -0.38, "least_direct_gap_slope_with_log_volume_eV": -2.51, "hydrostatic_bulk_modulus_GPa": 46.3}, "ground_state": {"method": "r²SCAN", "program": "dft", "energy_above_hull_meV_per_atom": 3, "band_gap_eV": 2.98, "magnetic_order": "none"}, "notes_on_the_results": {"notes": ["With 2% less and more volume (steps of 0.02 in ln V), and the shape and atoms relaxed, the pressure changes by +0.95 and −0.90 GPa, which is a bulk modulus of 46.3 GPa. Each 1% of volume changes a by 0.40% and c by 0.20%.", "The r²SCAN gap changes by +4 meV when squeezed and by −11 meV when stretched, so dE/d ln V is −0.38 eV and dE/dP is 8.2 meV per GPa. The two sides differ, so that slope is rough.", "The least direct gap changes by +48 meV when squeezed and by −53 meV when stretched, so its dE/d ln V is −2.51 eV and its dE/dP is 54.2 meV per GPa.", "A slope of under 1 eV in the volume is within the method's error, so even its sign is unsure."]}, "run_times": {"this_property": ["r²SCAN relaxation in a fixed cell, 5 runs (7 atoms, 300 k-points): from 7 s to 10 s (both of those: 2 steps) on 16 vCPUs (Intel Xeon), summing to 46 s.", "r²SCAN single point with band energies, 3 runs (7 atoms, 4×4×4 k-mesh): from 6 s (bands at 25 k-points) to 10 s (bands at 35 k-points) on 4 vCPUs (Intel Xeon), summing to 25 s.", "Together these used 14 vCPU-minutes."]}}